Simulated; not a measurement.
{"formula": "CsAuS", "space_group": "Cmcm", "property": "quasiparticle band gap", "method": {"name": "G₀W₀ from r²SCAN, without phonons or spin–orbit coupling, but for the values that name the coupling", "program": "dft", "known_error": "In our tests on 16 compounds of silver, whose filled d levels lie near the valence top, G₀W₀ from r²SCAN was 0.2 eV narrower than the measured gap on average."}, "notes": ["For the gap with spin–orbit coupling, each band edge is moved as the coupling moves it in r²SCAN.", "Excitons absorb light below this gap: by some tens of meV in a covalent semiconductor, by up to several tenths of an eV in an oxide, and by 1 to 4 eV where molecular ions or separate groups, such as NO₂⁻ or VO₄³⁻, hold them.", "The DFT code gives the quasiparticle levels, and our own scripts extrapolate them in plane waves and k-points and interpolate them onto a denser mesh of k-points.", "Coordinates of k are in the reciprocal axes of the conventional cell."], "caution": "The crystal's structure or ground state is in some doubt; see the notes after the results.", "structure": {"cell": {"a": 6.92, "b": 8.431, "c": 6.633}, "sites": [["Cs", "4c", 0, 0.377, 0.25], ["Au", "4a", 0, 0, 0], ["S", "4c", 0, 0.8076, 0.25]], "relaxed_in": "r²SCAN+rVV10", "starting_structure": "a calculated one from the Materials Project"}, "values": {"band_gap_eV": 3.44, "gap_type": "indirect", "valence_top_at": "zone-boundary point k = (0, 1, 0)", "conduction_bottom_at": "Γ", "least_direct_gap_eV": 3.69, "least_direct_gap_at": "Γ", "numerical_error_eV": 0.07, "quasiparticle_weight_at_valence_top": 0.77, "quasiparticle_weight_at_conduction_bottom": 0.83, "gap_between_the_same_states_in_r²SCAN_eV": 2.17, "gap_between_the_same_states_with_bare_exchange_eV": 8.6, "band_gap_with_spin_orbit_eV": 3.29, "least_direct_gap_with_spin_orbit_eV": 3.53}, "ground_state": {"method": "r²SCAN+rVV10", "program": "dft", "energy_above_hull_meV_per_atom": 0, "band_gap_eV": 2.12, "band_gap_with_spin_orbit_eV": 1.97, "magnetic_order": "none"}, "notes_on_the_results": {"notes": ["G₀W₀ starts from r²SCAN without rVV10, whose gap on this structure is 2.17 eV.", "On 32 k-points, with the screening and the empty bands cut off at 100 eV, G₀W₀'s gap is an unconverged 3.06 eV. Extrapolating the mesh, from 16 and 32 points, changes that by 0.00 eV. Extrapolating the basis, by runs with harder PAW files and cutoffs of up to 260 eV on a coarser mesh, and by a remainder that is fitted to higher cutoffs in small cells, changes it by +0.38 eV. The numerical error is about ±0.07 eV, mostly from the basis.", "The remaining notes are on the crystal's structure and ground state.", "Learned potentials relaxed some other structures of this formula and put them higher, and DFT didn't calculate them, so one may still be lower."]}, "run_times": {"this_property": ["G₀W₀@r²SCAN quasiparticle energies with their ground state, 5 runs (6 atoms): from 8 s (4 k-points, 473 bands, 100 eV screening cutoff) to 33 s (4 k-points, 965 bands, 165 eV screening cutoff) on 4 vCPUs, summing to 1.8 min.", "G₀W₀@r²SCAN quasiparticle energies with their ground state (6 atoms, 4 k-points, 1,876 bands, 260 eV screening cutoff): 23 s on 16 vCPUs (Intel Xeon).", "r²SCAN+rVV10 single point with band energies, 2 runs (6 atoms, 60 k-points): 6 s (bands at 1 k-point) and 8 s (bands at 8 k-points) on 4 vCPUs (AMD EPYC).", "r²SCAN single point, 2 runs (6 atoms): 5 s (60 k-points) and 6 s (192 k-points) on 4 vCPUs (AMD EPYC).", "r²SCAN single point with band energies, 4 runs (6 atoms, 60 k-points): from 6 s (bands at 8 k-points) to 8 s (bands at 76 k-points) on 4 vCPUs (AMD EPYC), summing to 28 s.", "r²SCAN+SOC single point with band energies (6 atoms, 60 k-points, with a search for the band edges over many further k-points): 11 s on 16 vCPUs (AMD EPYC).", "r²SCAN single point with band energies (6 atoms, 60 k-points, bands at 1 k-point): 7 s on 4 vCPUs (AMD EPYC).", "Together these used 20 vCPU-minutes."]}}